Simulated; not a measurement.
{"molecule": "Sn(SH)3", "what": "The cross section and rate for the ionisation of tris(sulfanyl)tin by electrons, with its polarisability, in the gas", "formula": "H3S3Sn", "ligands": {"SH": "sulfanyl"}, "about": "Each species is calculated as one molecule in vacuum, in its lowest form found. Molecules are chosen to fill series, and some have never been made.", "series": ["The ions of M(SH)3, in the gas", "The ions of SnX3, in the gas", "The ions of Sn(SH)ₙ, in the gas"], "method": {"structure": "The lowest form found of the neutral, a doublet, from starts that the learned potential OrbMol-v2 proposed. It was relaxed in ωB97X-D3(BJ), in PySCF.", "cross_section": "The binary-encounter-Bethe (BEB) model of Kim and Rudd (Phys. Rev. A 50, 3954), a formula with no fitted constant, on the binding and kinetic energies of Hartree–Fock orbitals from PySCF 2.15.1. Those are in def2-TZVP. The level with the largest share (92%) of the orbital that ωB97X-D3(BJ)'s ion lacks is moved to ωB97M-V's vertical ionisation energy, as is any that lies above that, and the others keep Hartree–Fock's energies, which are often too deep. The rates depend strongly on those levels, so they're rougher than the peak. It's the total over all the ions that a collision gives, but leaves out excitation followed by autoionisation. Orbitals of like energies are listed together. Atoms beyond Ne have that basis uncontracted, and SBKJC core potentials, after Huo and Kim (Chem. Phys. Lett. 319, 576). Ionisation from those cores is left out.", "on_G₀W₀'s_levels": "The same sum, on ωB97X-D3(BJ)'s orbitals in that basis, with their binding energies from PySCF's G₀W₀ (density-fitted, by analytic continuation), and with no level moved. Each estimates a band of the photoelectron spectrum, without spin–orbit coupling, though beyond about 20 eV a real band often breaks up into satellites. Levels that DFT puts deeper than 40 eV only keep DFT's energies, and are marked so. A level's make-up is Löwdin's, in the free atoms' orbitals. Each spin has levels of its own, which only roughly stand for the ion's multiplets.", "dipole_and_polarisability": "ωB97M-V without its VV10 term, in PySCF, with all electrons in x2c-TZVPPall and diffuse functions. The polarisability is the electronic part alone, from the dipole in small static fields."}, "checks_against_measurements": ["On 13 measured peak cross sections of main-group molecules (etchants, CO2 and halides of Si, Ga, Ge and Sn), BEB on Hartree–Fock's levels is off by a mean of 1.54 Å² (20.6%), and it misses the limits that were set beforehand (20% in values, 50% in their differences, and 85% of those with the right sign). Its mean signed error is -9.8%, and its largest is 3.71 Å². Its differences between related molecules are 38% off, and 10 of the 11 that are clearly not zero have the right sign. On those 13, BEB on G₀W₀'s levels is off by 22.7%, and misses the limits too. On 7 more (alcohols, oxides of nitrogen and C2H2), which are too few to judge, the two are off by 12.5% and 20.6%, or 16.1% and 19.5% with a rough value for SiMe4.", "The rates, and the cross sections away from the peak, aren't checked.", "On 240 measured photoelectron bands up to 20 eV, of 50 small closed-shell molecules with no metal (matched in order), G₀W₀ is off by a mean of 0.24 eV (1.6%) and at most 1.0 eV, which passes the limit of 3% that was set beforehand. On 58 measured first bands of closed shells, many with heavy atoms, G₀W₀ is off by a mean of 0.15 eV (1.3%) and at most 0.5 eV, which passes the limit of 3% that was set beforehand. Radicals' aren't checked.", "On 16 measured polarisabilities (of hydrides, halides, three metallocenes and OsO4), ωB97M-V is off by a mean of 0.31 Å³ (3.6%), which passes the limit of 6% that was set beforehand, as do its trends. It had no case like this one, so this counts as unchecked."], "vertical_ionisation_energy_eV": {"ωB97M-V": 8.09, "PBE0-D3(BJ)": 8.02, "r²SCAN-D4": 7.99, "B2GP-PLYP-D3(BJ)": 7.98, "CCSD(T)": 8.0}, "Hartree–Fock_orbitals_[binding_eV,kinetic_eV,electrons]": [[8.8, 16.3, 1, "moved to the ionisation energy"], [10.3, 17.8, 2], [10.5, 18.2, 2], [10.8, 16.4, 1], [11.4, 16.5, 3], [12.2, 17.3, 2], [13.9, 16.6, 1], [14.5, 16.5, 1], [15.0, 17.9, 4], [16.8, 14.3, 1], [17.5, 12.9, 1], [26.0, 11.9, 4], [26.7, 10.3, 2]], "BEB_cross_section_Å²": {"10 eV": 0.31, "12 eV": 1.34, "15 eV": 3.8, "20 eV": 7.88, "30 eV": 12.6, "50 eV": 15.6, "70 eV": 15.6, "100 eV": 14.5, "200 eV": 10.6, "500 eV": 5.88, "1000 eV": 3.48}, "its_peak": {"eV": 59, "Å²": 15.8}, "BEB_rate_coefficient_for_Maxwellian_electrons_m³_per_s": {"kT = 2 eV": {"value": 7.3e-16, "with_the_methods'_highest_and_lowest_ionisation_energies": [7.3e-16, 7.6e-16]}, "kT = 3 eV": {"value": 5.1e-15, "with_the_methods'_highest_and_lowest_ionisation_energies": [5.1e-15, 5.2e-15]}, "kT = 5 eV": {"value": 2.9e-14, "with_the_methods'_highest_and_lowest_ionisation_energies": [2.9e-14, 2.9e-14]}, "kT = 10 eV": {"value": 1.3e-13, "with_the_methods'_highest_and_lowest_ionisation_energies": [1.3e-13, 1.3e-13]}}, "on_G₀W₀'s_levels": {"G₀W₀_levels_[binding_eV,kinetic_eV,electrons,make-up]": [[8.3, 16.8, 1, "54% S 3p, 25% Sn 5p"], [9.8, 18.1, 2, "98% S 3p"], [10.0, 18.4, 2, "99% S 3p"], [10.3, 16.3, 1, "85% S 3p"], [10.7, 15.9, 1, "78% S 3p"], [11.1, 17.1, 2, "80% S 3p"], [11.5, 17.4, 2, "82% S 3p"], [13.3, 16.9, 1, "59% S 3p"], [13.6, 16.8, 1, "55% S 3p"], [14.2, 17.9, 4, "58% S 3p, 25% H 1s"], [15.7, 13.8, 1, "46% S 3p, 34% Sn 5s"], [16.0, 12.9, 1, "42% Sn 5s, 42% S 3p"], [22.3, 12.0, 4, "71% S 3s"], [22.9, 10.3, 2, "66% S 3s"]], "BEB_cross_section_Å²": {"10 eV": 0.296, "12 eV": 1.76, "15 eV": 4.62, "20 eV": 9.06, "30 eV": 14.3, "50 eV": 17.3, "70 eV": 17.2, "100 eV": 15.8, "200 eV": 11.5, "500 eV": 6.33, "1000 eV": 3.73}, "its_peak": {"eV": 57, "Å²": 17.4}, "BEB_rate_coefficient_for_Maxwellian_electrons_m³_per_s": {"kT = 2 eV": 8.7e-16, "kT = 3 eV": 6.1e-15, "kT = 5 eV": 3.4e-14, "kT = 10 eV": 1.5e-13}, "agreement": "Its first level, at 8.29 eV, is 2% above ωB97M-V's vertical ionisation energy. Its peak is 11% above that on Hartree–Fock's levels, and its rate at kT = 3 eV is 19% above theirs."}, "in_ωB97M-V": {"dipole_moment_D": 2.09, "mean_polarisability_Å³": 17.2}, "atoms_in_ωB97X-D3(BJ)_Å": "Sn 0.000 0.000 0.000; S -1.903 1.038 -1.024; H -1.175 2.034 -1.547; S -0.810 -1.971 1.099; H -1.507 -1.272 2.006; S 1.393 -0.758 -1.797; H 2.301 -1.292 -0.968", "run_times": ["ωB97X-D3(BJ) relaxations of a neutral species, with its vibrations, and its single points in four functionals and with spin–orbit coupling, and its ions at that structure, its Hartree–Fock orbitals and its dipole in small fields, in PySCF (7 atoms): 569 s on 4 vCPUs (AMD EPYC).", "ωB97X-D3(BJ) single points of a neutral and its cation, with the neutral's Hartree–Fock orbitals and G0W0 levels, in PySCF (7 atoms): 89 s on 4 vCPUs (Intel Xeon)."]}